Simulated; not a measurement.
{"formula": "Li3Mg2TaO6", "space_group": "C2/m", "property": "refractive index and optical absorption", "method": {"name": "r²SCAN by independent particles, moved to HSE06's gap, without excitons, local fields, phonons or spin–orbit coupling", "program": "dft", "known_error": "In our tests on 54 crystals with direct gaps over 1.2 eV, it missed the refractive index measured below the gap by 3% on average, while Abbe numbers were about a quarter too high, and absorption near the edge was often only half the measured."}, "notes": ["The onsets share the error of HSE06's gap. In our tests on 35 oxides of early transition metals to which it gave over 4 eV, HSE06's gap was always wider than the measured one, mostly an edge of absorption, by 1.0 eV on average.", "Coordinates of k are in the reciprocal axes of the conventional cell.", "The remaining notes are on the crystal's structure and ground state.", "In a wide-gap oxide of Ti, V, Nb, Ta, Mo or W, the gap in r²SCAN is typically 0 to 15% below the measured edge of absorption, by our tests."], "structure": {"cell": {"a": 5.189, "b": 8.977, "c": 5.14, "beta": 109.77}, "sites": [["Li", "2a", 0, 0, 0], ["Li", "4g", 0, 0.3282, 0], ["Mg", "4h", 0, 0.1664, 0.5], ["Ta", "2d", 0, 0.5, 0.5], ["O", "4i", 0.2563, 0, 0.7268], ["O", "8j", 0.2365, 0.3399, 0.7304]], "relaxed_in": "r²SCAN", "starting_structure": "a calculated one from the Alexandria database"}, "values": {"refractive_index_at_long_wavelengths": 1.84, "electronic_permittivity": 3.39, "refractive_index_at_589_nm": 1.87, "refractive_index_at_589_nm_by_polarisation": {"nearly perpendicular to the ab plane": 1.84, "along b": 1.88, "at 3° from a": 1.89}, "birefringence_at_long_wavelengths": 0.05, "birefringence_at_589_nm": 0.053, "abbe_number": 45, "onset_of_direct_absorption_at_1_per_μm_eV": 6.23, "onset_above_band_gap_eV": 0.25, "onset_of_direct_absorption_at_10_per_μm_eV": 6.44, "direct_absorption_at_589_nm_per_μm": 0, "efficiency_of_an_ideal_solar_cell_0.5_μm_thick_by_direct_absorption_percent": 0.0}, "ground_state": {"method": "r²SCAN", "program": "dft", "energy_above_hull_meV_per_atom": 16, "magnetic_order": "none"}, "notes_on_the_results": {"notes": ["Every transition is moved up by 1.11 eV, which makes the least direct gap 6.12 eV, as in HSE06. The band gap in HSE06 is 5.97 eV, and without phonons nothing is absorbed between the two.", "The transition across r²SCAN's least direct gap, at the zone-boundary point k = (0, 1, 0), is weak: its Kane energy 2|p|²/m is 0.32 eV, as a mean over polarisations. The first transition at that point whose mean Kane energy is 1 eV or more lies 0.66 eV higher.", "Some polarisation reaches 1 per μm at 6.13 eV, and at 6.37 eV all of them do, a spread of 0.24 eV. The first polarisation lies at 39° from a and the last at 17° from c, 87° apart.", "Up to 13 eV, the mean ε₂, smoothed by 0.1 eV, has peaks of 4.4 at 6.9 eV, 6.3 at 7.6 eV and 5.5 at 11.0 eV."]}, "run_times": {"this_property": ["HSE06 single point with band energies (12 atoms, 60 k-points, bands at 6 k-points): 22 s on 16 vCPUs (Intel Xeon).", "r²SCAN single point with independent-particle optics (12 atoms, 160 k-points, 80-point k-mesh for the optics, 73 bands, k·p interpolation between the k-points): 33 s on 4 vCPUs (Intel Xeon).", "r²SCAN single point with independent-particle optics (12 atoms, 160 k-points, 1 k-point for the optics, 25 empty bands): 17 s on 4 vCPUs (Intel Xeon).", "Together these used 9.2 vCPU-minutes."]}}